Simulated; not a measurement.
{"formula": "PaUS4", "space_group": "I4_1/amd", "property": "relaxed structure and formation energy", "method": {"name": "r²SCAN", "program": "dft", "known_error": "On compounds of Pa to Cm in our tests, with or without rVV10, it missed over 50 measured formation enthalpies by 0.07 to 0.08 eV per atom and 147 volumes by 2.2% on average. Its competing phases and elements may have used any of our builds. Put on one zero, their energies agreed within 0.13 meV per atom in nine of ten, but about one magnetic run in fifty ended in another state."}, "notes": ["A learned potential took the relaxation's first steps, and DFT finished it. No distortion of lower symmetry was looked for, except any that an order of spins or orbitals brings, so the crystal may be unstable against one.", "The values with spin–orbit coupling rest on a further run, with no atom moved and the spins started along c. All the others leave it out. With Pa to Cm we haven't tested the coupling's effect on the formation energy against measurement, and it can differ much between functionals and between programs.", "The hull is built from a list of measured and predicted phases of these elements, in the same method. Most of those were relaxed by a learned potential and then loosely by DFT, which in a few left the potential's cell as it was.", "In our tests the cohesive energies of Th to Cm missed by up to 1 eV per atom.", "The states at the Fermi level are averaged over about 0.1 eV.", "Our list of phases has no other structure of this formula, so none was compared.", "Few compounds of Pa have been made, so a missing competing phase is likelier than usual.", "A partly filled 5f shell has several states in r²SCAN, and a calculation can end in one that is up to 0.1 eV per atom above the lowest, with another gap and another ranking of the magnetic orders.", "The moments on protactinium and uranium are the spins alone, without the orbital moment, which opposes the spin and is usually as large or larger. The real moments on protactinium and uranium, and their order, may be quite different, or they may vanish.", "Protactinium and uranium have no stable isotopes, so this crystal is radioactive.", "r²SCAN puts the filled 5f levels of protactinium and uranium too high and the empty ones too low, which can close a gap, and then makes its magnetic order unreliable.", "r²SCAN can give a metal moments that are too large, or that the real one lacks, and can choose the wrong order."], "values": {"formation_energy_eV_per_atom": -1.896, "energy_above_hull_meV_per_atom": 0, "cohesive_energy_eV_per_atom": 5.84, "band_gap_eV": 0.0, "states_at_fermi_level_per_eV_per_atom": 0.57, "unenhanced_sommerfeld_coefficient_mJ_per_K2_per_mol_of_atoms": 1.34, "density_g_per_cm3": 7.12, "volume_Å3_per_atom": 23.22, "magnetic_order": "ferromagnetic", "kind_of_order_is_decided_in_this_method": true, "net_moment_μB_per_formula_unit": 3.0, "formation_energy_with_spin_orbit_eV_per_atom": -1.892, "band_gap_with_spin_orbit_eV": 0.0, "states_at_fermi_level_with_spin_orbit_per_eV_per_atom": 0.7, "dimensions_of_bonding": 3, "is_polar": false, "nearest_neighbours_Å": {"Pa–S": 2.8, "U–S": 2.86}, "neighbours": {"Pa": "8 S at 2.80 Å [PaS₈ cube]", "U": "8 S at 2.86 Å [US₈ cube]", "S": "2 Pa at 2.80 Å and 2 U at 2.86 Å"}, "lowest_mixture_of_other_formulas": [{"formula": "PaU2S6", "space_group": "Immm", "share_of_atoms": 0.643, "formation_energy_eV_per_atom": -1.879, "structure_is_from": "Alexandria"}, {"formula": "Pa4US10", "space_group": "I4/m", "share_of_atoms": 0.357, "formation_energy_eV_per_atom": -1.915, "structure_is_by_analogy": true}], "energy_above_that_mixture_meV_per_atom": -4}, "structure": {"origin_choice": 2, "cell": {"a": 6.538, "c": 13.036}, "sites": [["Pa", "4a", 0, 0.75, 0.125], ["U", "4b", 0, 0.25, 0.375], ["S", "16f", 0.2425, 0, 0]], "relaxed_in": "r²SCAN", "before_relaxation": {"source": "a guess, made by putting other elements into another crystal's structure, and relaxing or resizing it with learned potentials", "space_group": "I4_1/amd", "origin_choice": 2, "cell": {"a": 6.552, "c": 13.063}, "sites": [["Pa", "4a", 0, 0.75, 0.125], ["U", "4b", 0, 0.25, 0.375], ["S", "16f", 0.243, 0, 0]]}}, "notes_on_the_results": {"notes": ["Through its 8 S, Pa shares edges with 4 Pa and 8 U. Through its 8 S, U shares edges with 8 Pa and 4 U.", "The formation energy is relative to tetragonal Pa, α-U and orthorhombic S₈.", "The relaxed crystal is itself among the listed phases, one built by analogy with a form of PaPuO₄."]}, "run_times": {"relaxation_and_ground_state": ["The learned potential PET-OMat, first guess at the structure, which DFT may not use (12 atoms): 10 s on 4 vCPUs (AMD EPYC).", "r²SCAN single point, 10 runs (12 atoms): from 22 s (32 k-points, spin-polarised) to 3.8 min (75 k-points, spin-polarised, light settings) on 4 vCPUs (AMD EPYC), summing to 11 min.", "r²SCAN single point, 4 runs (spin-polarised): from 39 s (12 atoms, 392 k-points) to 8.4 min (24 atoms, 72 k-points, light settings) on 16 vCPUs (AMD EPYC), summing to 16 min.", "r²SCAN relaxation, 5 runs (spin-polarised): from 79 s (12 atoms, 147 k-points, 7 steps) to 3.0 min (24 atoms, 64 k-points, 6 steps) on 16 vCPUs (AMD EPYC), summing to 12 min.", "r²SCAN single point, 12 runs (spin-polarised, light settings): from 12 s (12 atoms, 6×6×6 k-mesh) to 1.8 min (24 atoms, 72 k-points) on 16 vCPUs, summing to 6.7 min.", "r²SCAN single point, 6 runs (12 atoms, spin-polarised, light settings): from 16 s (75 k-points) to 40 s (144 k-points) on 4 vCPUs (AMD EPYC), summing to 2.8 min.", "r²SCAN single point with band energies, 3 runs (12 atoms, 320 k-points, spin-polarised): from 20 s (bands at 26 k-points) to 36 s (bands at 141 k-points) on 16 vCPUs (AMD EPYC), summing to 78 s.", "r²SCAN single point with density of states (12 atoms, 75 k-points, 600-point k-mesh for the density of states, spin-polarised): 31 s on 16 vCPUs (Intel Xeon).", "r²SCAN+SOC single point with density of states (12 atoms, 75 k-points, 600-point k-mesh for the density of states): 48 s on 16 vCPUs (AMD EPYC).", "Together these used 11 vCPU-hours."]}}